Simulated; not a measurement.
{"material": "amorphous SiO₂/largely crystalline HfO₂ with an oxide layer of 75% Nb and 25% Ca", "family": "dipole layers between amorphous silica and largely crystalline hafnia", "design": {"dopant": "Ca", "codopant": "Nb", "share": 75}, "added_cations_1e14_per_cm2": {"Ca": 1.81, "Nb": 5.44}, "method": "Learned potentials made this structure. NEP89 quenched the two films, and PET-MAD relaxed them, and then, with every mass set to 25 u, melted the middle of the stack at 5000 K, held it at 3200 K for 4.5 ps, cooled it to 1400 K in 9 ps and then to 100 K, and relaxed it. r²SCAN at 500 eV (PAW, Γ point, dipole correction) then relaxed it for up to 12 steps, towards 0.12 eV/Å. Atoms tagged 0 stayed where the potentials put them, and those tagged 2 moved as one body. The undoped stacks' and crystalline oxides' values were calculated beforehand in the DFT code, with the same PAW files. A threshold shift is the vacuum step of a blank, which is the same stack with a layer of HfO₂, less this stack's.", "check_against_measurements": "This method missed its check: for six elements, differences between mean shifts were 0.32 V off, where 0.25 was allowed and predicting no change gives 0.44. That supports a large change's direction, and not its size. The other quantities are unchecked. No measured shift was compared for Ca. No measured shift was compared for Nb.", "limits": "There is no silicon channel, gate metal or fixed charge, and the layer was put at the interface by hand. The potentials have no explicit long-range electrostatics. PET-MAD's energies favour large dipoles more than r²SCAN's do, so it probably exaggerates differences between layers. The slab's free faces can set its gap. The melt's height is fixed by an assumed volume for each oxide, which the added thickness mostly repeats.", "note": "This is one small glass. Its step scatters from glass to glass by 0.6 to 1.2 V, depending on the layer, so only the mean of many is a prediction. A state's shares are as the DFT code divides it among the atoms, and another division would give other shares.", "zero_of_the_shifts": "The blank only adds HfO₂ to HfO₂, which should shift nothing, yet its vacuum step lies 0.26 ± 0.05 V from that of the stack with no layer, for an unknown cause. So the zero of these shifts is unsure by about that much, and those from the blank were mostly more negative than the measured ones.", "threshold_shift_of_all_cells_V": {"mean": -0.289, "standard_error": 0.073, "cells": 126, "mean_from_the_stack_with_no_layer": -0.029}, "r2SCAN": {"vacuum_step_hafnia_less_silica_eV": -1.316, "slab_gap_eV": 3.196, "highest_filled_state_shares": {"O": 0.95, "Si": 0.0, "Hf": 0.04, "Nb": 0.0, "Ca": 0.0}, "lowest_empty_state_shares": {"O": 0.34, "Si": 0.0, "Hf": 0.05, "Nb": 0.61, "Ca": 0.0}, "threshold_shift_V": -0.328, "largest_force_left_eV_per_angstrom": 0.091, "dopants": {"Ca": {"effective_coordination_number": 5.25, "oxygen_bond_angstrom": 2.398, "share_of_its_oxygens_on_Si": 0.3, "share_of_its_oxygens_on_Hf": 0.5}, "Nb": {"effective_coordination_number": 4.64, "oxygen_bond_angstrom": 1.918, "share_of_its_oxygens_on_Si": 0.0, "share_of_its_oxygens_on_Hf": 0.88}}, "Si_O_Si_bridges": 46, "oxygens_on_one_Si": 4, "O_O_bonds": 0}, "structure_from_the_learned_potentials": {"cell_angstrom": [10.5, 10.5, 29.0], "elements": "O Si Si O O Si Si O O Si O O Si O O O O O Si O O O O O O O O O Si O O Si O O O Si Si O O O Si O O O Si O O Si O O Si Si Si O Si O O O O Si O O Si Si Si O Si Si O O O O O O Hf O Hf Hf O O O O Hf Hf O Hf O O O O O O Hf Hf O O Hf Hf O O Hf O O Hf Hf O O O O Hf Hf O O Hf O O Hf O O O O O Hf O O Hf O Hf O Hf O O O O Hf O O O Hf O O O O Hf Nb O O O Ca O O Nb Nb O O Nb Nb O O O O O O O O O O Ca Nb", "tags": "0111010000010110100011110101010100000000111101111010001110010101110110011122112221212211122212112211221222211112112111221212121112222212112211211111111111111111111111111", "positions_angstrom": [[0.079, 10.281, 7.48], [8.328, 3.238, 11.268], [6.94, 5.667, 10.456], [0.983, 3.557, 9.618], [1.404, 2.57, 7.277], [6.803, 3.165, 8.916], [5.028, 10.358, 6.845], [2.867, 2.865, 5.166], [10.083, 4.404, 7.5], [9.795, 4.608, 5.889], [2.537, 8.238, 8.249], [8.224, 2.972, 9.672], [1.362, 2.436, 5.655], [8.876, 8.204, 11.545], [4.441, 0.23, 10.794], [9.0, 10.304, 5.321], [7.566, 6.956, 9.728], [5.268, 10.115, 8.424], [1.043, 3.939, 8.076], [8.203, 4.44, 5.538], [8.748, 9.167, 9.056], [5.67, 6.162, 11.341], [1.52, 1.661, 11.353], [0.683, 8.69, 10.325], [4.459, 1.349, 6.541], [10.117, 10.498, 12.013], [0.972, 0.906, 5.265], [4.464, 8.152, 10.095], [0.024, 10.211, 5.843], [3.442, 2.633, 9.996], [4.045, 9.175, 6.312], [4.647, 1.842, 10.745], [6.815, 3.069, 7.321], [0.403, 8.743, 5.322], [2.076, 5.134, 7.682], [9.358, 0.05, 8.533], [3.682, 5.298, 7.904], [0.218, 3.483, 5.128], [10.279, 6.094, 5.439], [7.656, 1.917, 5.202], [4.263, 6.66, 10.668], [0.516, 5.909, 12.559], [6.847, 5.809, 16.254], [4.689, 2.336, 12.285], [0.621, 7.326, 6.062], [3.906, 5.594, 9.486], [6.201, 4.613, 13.898], [5.184, 9.584, 9.947], [6.669, 9.357, 10.575], [2.228, 7.192, 5.851], [10.351, 8.903, 11.79], [4.264, 2.882, 6.012], [7.805, 0.562, 6.066], [8.265, 0.832, 7.612], [10.453, 1.317, 11.183], [5.849, 2.125, 9.688], [6.417, 4.696, 9.293], [6.435, 10.212, 6.062], [4.238, 3.925, 7.27], [1.639, 5.842, 11.442], [4.31, 6.599, 7.15], [1.209, 6.306, 9.916], [3.308, 7.849, 6.86], [2.066, 3.034, 10.699], [1.134, 7.7, 9.019], [9.967, 0.985, 9.68], [7.058, 3.302, 5.75], [7.942, 8.438, 10.233], [3.039, 6.674, 11.732], [5.545, 3.432, 5.133], [0.199, 7.421, 7.646], [7.295, 2.513, 12.218], [9.864, 7.384, 20.301], [6.675, 3.467, 19.432], [4.199, 3.825, 22.346], [0.317, 3.828, 23.82], [1.413, 0.806, 17.062], [6.019, 2.575, 13.741], [5.614, 5.58, 21.863], [3.085, 5.575, 22.058], [2.759, 0.324, 23.869], [5.304, 0.807, 17.829], [6.862, 2.074, 23.446], [5.633, 5.376, 19.679], [8.336, 5.576, 22.058], [6.863, 9.074, 23.447], [2.918, 2.267, 18.63], [4.147, 0.297, 20.273], [8.528, 3.944, 17.463], [8.008, 7.324, 23.87], [5.568, 3.828, 23.818], [5.612, 2.078, 21.861], [0.907, 2.195, 19.823], [1.614, 9.073, 23.448], [1.58, 4.211, 19.588], [9.628, 3.467, 20.205], [1.613, 5.574, 23.449], [4.2, 7.325, 22.348], [5.087, 3.092, 15.59], [4.741, 4.837, 17.823], [1.613, 2.074, 23.446], [0.318, 0.328, 23.82], [3.571, 9.048, 17.674], [9.451, 3.825, 22.346], [9.45, 7.327, 22.347], [0.317, 7.33, 23.822], [0.363, 2.079, 21.863], [7.93, 2.224, 14.907], [9.695, 0.631, 20.229], [2.947, 7.408, 16.471], [3.735, 8.896, 19.629], [3.086, 9.074, 22.058], [4.315, 3.848, 20.205], [0.914, 6.203, 19.696], [8.009, 0.324, 23.869], [9.061, 7.083, 15.859], [9.583, 2.882, 15.981], [10.003, 4.397, 14.895], [2.758, 7.322, 23.871], [3.085, 2.077, 22.057], [1.376, 7.088, 15.415], [8.335, 9.076, 22.058], [10.369, 8.448, 15.266], [2.759, 3.824, 23.872], [6.643, 9.532, 16.599], [9.449, 0.326, 22.345], [1.765, 8.101, 19.683], [8.369, 2.446, 19.087], [8.857, 9.838, 14.829], [4.198, 0.326, 22.345], [5.567, 0.329, 23.819], [0.364, 5.58, 21.864], [8.336, 2.076, 22.056], [5.567, 7.328, 23.822], [10.493, 9.293, 19.703], [0.364, 9.078, 21.862], [5.853, 0.622, 14.761], [0.025, 2.228, 18.007], [6.864, 5.574, 23.448], [5.614, 9.078, 21.863], [4.356, 7.03, 20.19], [3.128, 0.821, 16.015], [8.009, 3.824, 23.871], [5.088, 1.957, 19.564], [2.896, 4.169, 18.075], [0.263, 8.423, 13.271], [9.777, 2.702, 11.724], [7.01, 0.947, 19.719], [1.654, 4.967, 14.467], [8.067, 4.901, 11.42], [8.742, 9.153, 18.619], [7.049, 9.935, 18.516], [4.607, 10.278, 16.192], [2.092, 3.864, 16.513], [7.34, 6.178, 18.851], [7.65, 0.413, 15.604], [5.393, 4.906, 15.591], [4.111, 8.722, 15.327], [5.81, 8.83, 19.152], [1.42, 0.229, 19.124], [10.195, 6.032, 18.141], [2.433, 6.165, 18.088], [2.211, 4.292, 11.697], [0.34, 1.464, 15.544], [8.208, 1.122, 17.299], [0.796, 9.43, 16.747], [3.804, 5.912, 15.395], [8.993, 5.823, 13.506], [8.485, 5.883, 17.414]]}, "structure_after_r2SCAN": {"cell_angstrom": [10.5, 10.5, 29.0], "elements": "O Si Si O O Si Si O O Si O O Si O O O O O Si O O O O O O O O O Si O O Si O O O Si Si O O O Si O O O Si O O Si O O Si Si Si O Si O O O O Si O O Si Si Si O Si Si O O O O O O Hf O Hf Hf O O O O Hf Hf O Hf O O O O O O Hf Hf O O Hf Hf O O Hf O O Hf Hf O O O O Hf Hf O O Hf O O Hf O O O O O Hf O O Hf O Hf O Hf O O O O Hf O O O Hf O O O O Hf Nb O O O Ca O O Nb Nb O O Nb Nb O O O O O O O O O O Ca Nb", "tags": "0111010000010110100011110101010100000000111101111010001110010101110110011122112221212211122212112211221222211112112111221212121112222212112211211111111111111111111111111", "positions_angstrom": [[0.079, 10.281, 7.48], [8.426, 3.261, 11.115], [6.941, 5.677, 10.463], [1.005, 3.595, 9.62], [1.404, 2.57, 7.277], [6.829, 3.204, 8.893], [5.028, 10.358, 6.845], [2.867, 2.865, 5.166], [10.083, 4.404, 7.5], [9.795, 4.608, 5.889], [2.537, 8.238, 8.249], [8.309, 3.057, 9.521], [1.362, 2.436, 5.655], [8.994, 8.282, 11.551], [4.448, 0.261, 10.758], [9.0, 10.304, 5.321], [7.59, 6.988, 9.803], [5.268, 10.115, 8.424], [1.043, 3.939, 8.076], [8.203, 4.44, 5.538], [8.729, 9.188, 9.069], [5.66, 6.152, 11.342], [1.577, 1.681, 11.304], [0.705, 8.818, 10.167], [4.459, 1.349, 6.541], [10.118, 10.571, 11.937], [0.972, 0.906, 5.265], [4.483, 8.162, 10.097], [0.024, 10.211, 5.843], [3.47, 2.693, 9.953], [4.045, 9.175, 6.312], [4.674, 1.868, 10.666], [6.815, 3.069, 7.321], [0.403, 8.743, 5.322], [2.076, 5.134, 7.682], [9.358, 0.05, 8.533], [3.682, 5.298, 7.904], [0.218, 3.483, 5.128], [10.279, 6.094, 5.439], [7.656, 1.917, 5.202], [4.262, 6.671, 10.667], [0.496, 5.932, 12.56], [7.513, 5.691, 15.609], [4.76, 2.385, 12.194], [0.621, 7.326, 6.062], [3.891, 5.609, 9.486], [6.54, 4.487, 13.524], [5.207, 9.593, 9.953], [6.682, 9.376, 10.622], [2.228, 7.192, 5.851], [10.483, 9.01, 11.661], [4.264, 2.882, 6.012], [7.805, 0.562, 6.066], [8.265, 0.832, 7.612], [10.503, 1.378, 11.121], [5.883, 2.132, 9.62], [6.412, 4.723, 9.286], [6.435, 10.212, 6.062], [4.238, 3.925, 7.27], [1.615, 5.897, 11.437], [4.31, 6.599, 7.15], [1.18, 6.374, 9.926], [3.308, 7.849, 6.86], [2.104, 3.077, 10.686], [1.136, 7.733, 8.984], [9.984, 1.039, 9.63], [7.058, 3.302, 5.75], [7.976, 8.472, 10.291], [3.033, 6.698, 11.726], [5.545, 3.432, 5.133], [0.199, 7.421, 7.646], [7.414, 2.329, 11.895], [10.416, 7.402, 19.801], [7.204, 3.446, 19.104], [4.745, 3.835, 21.857], [0.863, 3.838, 23.332], [1.959, 0.905, 16.624], [6.257, 2.464, 13.472], [6.16, 5.59, 21.374], [3.631, 5.584, 21.569], [3.305, 0.333, 23.38], [5.821, 0.775, 17.354], [7.408, 2.084, 22.958], [6.248, 5.373, 19.22], [8.882, 5.585, 21.57], [7.409, 9.083, 22.958], [3.421, 2.248, 18.145], [4.688, 0.299, 19.795], [8.92, 3.79, 17.184], [8.554, 7.333, 23.381], [6.114, 3.838, 23.33], [6.158, 2.088, 21.372], [1.458, 2.212, 19.372], [2.16, 9.082, 22.959], [2.137, 4.204, 19.164], [10.176, 3.49, 19.763], [2.159, 5.584, 22.96], [4.746, 7.335, 21.859], [5.591, 3.036, 15.386], [5.341, 4.934, 17.384], [2.159, 2.084, 22.958], [0.864, 0.337, 23.331], [4.082, 9.028, 17.222], [9.997, 3.835, 21.858], [9.996, 7.336, 21.858], [0.863, 7.339, 23.334], [0.909, 2.088, 21.374], [8.355, 2.167, 14.487], [10.195, 0.646, 19.732], [3.525, 7.359, 16.045], [4.252, 8.889, 19.19], [3.632, 9.084, 21.57], [4.822, 3.861, 19.675], [1.453, 6.202, 19.254], [8.555, 0.333, 23.38], [9.577, 7.134, 15.508], [9.94, 2.752, 15.699], [10.209, 4.542, 14.999], [3.304, 7.331, 23.382], [3.631, 2.086, 21.568], [1.889, 7.139, 15.102], [8.881, 9.085, 21.57], [10.882, 8.482, 14.941], [3.305, 3.834, 23.383], [7.116, 9.467, 16.144], [9.995, 0.335, 21.856], [2.29, 8.11, 19.174], [8.897, 2.385, 18.76], [9.338, 9.801, 14.438], [4.744, 0.335, 21.857], [6.113, 0.339, 23.33], [0.91, 5.589, 21.375], [8.882, 2.086, 21.568], [6.113, 7.338, 23.333], [11.033, 9.312, 19.16], [0.91, 9.088, 21.374], [6.276, 0.523, 14.32], [0.512, 2.222, 17.584], [7.41, 5.584, 22.959], [6.16, 9.088, 21.375], [4.885, 7.032, 19.72], [3.625, 0.761, 15.507], [8.555, 3.834, 23.382], [5.626, 1.936, 19.09], [3.48, 4.187, 17.696], [0.774, 8.555, 12.961], [9.875, 2.799, 11.64], [7.494, 0.894, 19.272], [1.862, 4.966, 14.274], [8.098, 4.885, 11.355], [9.249, 9.135, 18.145], [7.562, 9.894, 18.05], [5.077, 10.197, 15.773], [2.669, 3.842, 16.145], [7.894, 6.11, 18.268], [8.092, 0.354, 15.148], [5.888, 4.849, 15.261], [4.644, 8.636, 14.871], [6.317, 8.79, 18.669], [1.978, 0.269, 18.712], [10.759, 5.9, 17.699], [2.99, 6.14, 17.68], [2.211, 4.336, 11.692], [0.897, 1.597, 15.102], [8.7, 1.064, 16.839], [1.185, 9.562, 16.435], [4.319, 5.858, 14.983], [8.934, 5.766, 13.549], [9.104, 5.726, 16.891]]}, "run_times": ["melt and quench of 2 cells with the learned potential PET-MAD, 64 runs (169 atoms): 3,051 to 6,367 s each on 4 vCPUs (AMD EPYC).", "r²SCAN relaxation, 128 runs (169 atoms): 98 to 828 s each on 16 vCPUs (AMD EPYC, Intel Xeon).", "HSE06 single point, 3 runs (169 atoms): 492 to 898 s each on 16 vCPUs (AMD EPYC, Intel Xeon)."]}